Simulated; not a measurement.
{"formula": "YInSnBr6", "space_group": "P312", "property": "spin–orbit splittings at the band edges", "method": {"name": "r²SCAN with spin–orbit coupling", "program": "dft", "known_error": "In our tests on 11 semiconductors with no atom heavier than tellurium, r²SCAN's split-off energies were typically 5% under the measured ones (in Carrier and Wei, arXiv:cond-mat/0403409), while its gaps are usually too narrow, and its spin splittings have had only one test against measurement (Sakano et al., arXiv:1205.3005)."}, "notes": ["The bands, and so the gap, were made self-consistent with spin–orbit coupling, with no atom moved.", "Coordinates of k are in the reciprocal axes of the conventional cell.", "The remaining notes are on the crystal's structure and ground state.", "The gap of a halide in r²SCAN+rVV10 is typically 25 to 35% too narrow, by our tests.", "With spin–orbit coupling a gap in r²SCAN+rVV10 is usually too narrow, so it needn't be nearer the real one than the gap without."], "structure": {"cell": {"a": 7.464, "c": 6.734}, "sites": [["Y", "1a", 0, 0, 0], ["In", "1d", "1/3", "2/3", 0.5], ["Sn", "1e", "2/3", "1/3", 0], ["Br", "6l", 0.3166, 0.0241, 0.2416]], "relaxed_in": "r²SCAN+rVV10", "starting_structure": "a calculated one from the Alexandria database"}, "values": {"r²SCAN_gap_without_the_coupling_eV": 3.06, "r²SCAN_gap_with_the_coupling_eV": 2.9, "valence_top_at": "near k = (0, 0, 0.08)", "conduction_bottom_at": "near k = (0.33, 0.33, 0.08)", "valence_spin_splitting_meV": 44, "valence_spin_splitting_coefficient_α_eV_Å": 0.29, "conduction_spin_splitting_meV": 170}, "ground_state": {"method": "r²SCAN+rVV10", "program": "dft", "energy_above_hull_meV_per_atom": 37, "magnetic_order": "none"}, "notes_on_the_results": {"notes": ["Without the coupling, neither edge is a threefold level that lies clear of the other bands, so no split-off energy is given.", "Spins at the valence edge: the band's two branches lie 44 meV apart. The edge lies 0.078 Å⁻¹ from Γ, where time reversal makes them meet, and 16 meV higher than the band there. Near Γ they part by 2αk, with a linear coefficient α of 0.29 eV Å along [0 0 1] and 0.19 across it. The spins point towards the point or away from it, in a radial pattern, one way where k lies along [0 0 1] and the other way where it lies across that. Their component along any one axis makes up at most 54% of their squared length, with each direction of k weighted by its splitting squared. Rashba's pattern makes up 0% of the spins' squared length, with the same weights.", "Spins at the conduction edge: the next level's spin isn't opposed to the edge's. The edge and the nearest level with an opposed spin lie 169 meV apart, with their spins along [0 0 1]. The edge is a valley away from the k-points at which time reversal makes them meet, so it has no linear coefficient. Of such points the band comes nearest to the edge at M, 123 meV higher, near which its branches part by 2αk, with α of 0.65 eV Å roughly along [0 2 3] and next to nothing across it."]}, "run_times": {"this_property": ["r²SCAN single point, 2 runs (9 atoms): 13 s (36 k-points) and 17 s (150 k-points) on 4 vCPUs (Intel Xeon).", "r²SCAN single point with band energies, 3 runs (9 atoms, 36 k-points): from 8 s (bands at 16 k-points) to 12 s (bands at 34 k-points) on 4 vCPUs (AMD EPYC), summing to 30 s.", "r²SCAN+SOC single point with band energies (9 atoms, 36 k-points, with a search for the band edges over many further k-points): 18 s on 16 vCPUs (AMD EPYC).", "Together these used 8.8 vCPU-minutes."]}}